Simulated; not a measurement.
{"formula": "CmAtO5", "space_group": "C2/c", "property": "band gap", "method": {"name": "HSE06, without phonons or spin–orbit coupling", "program": "dft", "known_error": "We have no test on such magnets, and in our tests on four magnetic dioxides of actinides HSE06 missed the measured gap by 0.3 eV on average."}, "notes": ["Whether the gap is direct is judged in the zone of the magnetic cell, which is twice as large as the crystal's primitive cell and folds its bands.", "HSE06 with spin–orbit coupling isn't set up here for magnets.", "Spin–orbit coupling, which is left out, may change this gap.", "The remaining notes are on the crystal's structure and ground state.", "Nearly all the compounds of At and Cm from which the hull is built are copies of like elements' compounds, so a missing competing phase is likelier than usual.", "Spin–orbit coupling, left out unless a result names it, is strong in At. In our r²SCAN tests it raised four astatides' formation energies by 0.2 eV per At atom, lowered KAtF₄'s by as much, and narrowed the astatides' gaps by up to 0.9 eV.", "A partly filled 5f shell has several states in r²SCAN, and a calculation can end in one that is up to 0.1 eV per atom above the lowest, with another gap and another ranking of the magnetic orders.", "The ground state's moments on curium are the spins alone, without the orbital moments that spin–orbit coupling brings. The real moments on curium, and their order, may be quite different, or they may vanish.", "r²SCAN can choose the wrong magnetic order in a metal."], "caution": "The crystal's structure or ground state is in some doubt; see the notes after the results.", "structure": {"cell": {"a": 9.184, "b": 6.638, "c": 7.965, "beta": 115.75}, "sites": [["Cm", "4e", 0, 0.463, 0.25], ["At", "4a", 0, 0, 0], ["O", "4e", 0, 0.0889, 0.25], ["O", "8f", 0.0075, 0.3001, 0.9709], ["O", "8f", 0.237, 0.0126, 0.6211]], "relaxed_in": "r²SCAN", "starting_structure": "a guess, made by putting other elements into another crystal's structure, with its cell estimated from like compounds, by learned potentials and a fit to DFT's volumes"}, "values": {"band_gap_eV": 0.73, "gap_type": "indirect, but nearly direct", "least_direct_gap_eV": 0.76, "band_gap_with_spin_orbit_eV": null}, "ground_state": {"method": "r²SCAN", "program": "dft", "energy_above_hull_meV_per_atom": 140, "band_gap_eV": 0.0, "band_gap_with_spin_orbit_eV": 0.0, "magnetic_order": "antiferromagnetic"}, "notes_on_the_results": {"notes": ["The structure was relaxed as a metal's, since r²SCAN leaves it no gap.", "The remaining notes are on the crystal's structure and ground state.", "One compound that might be among its lowest competing phases, CmAt₃O₉ (structure by analogy, space group P2_1/c, with 52 atoms in its primitive cell), went uncalculated, so the energy above the hull may be too low.", "r²SCAN puts the filled 5f levels of curium too high and the empty ones too low, which can close a gap. Such salts are usually insulators, so the real crystal may well have a gap.", "Spin–orbit coupling takes the ground state's density of states at the Fermi level from 0.04 to 0.00 per eV per atom."]}, "run_times": {"this_property": ["HSE06 single point with band energies, 3 runs (28 atoms, 36 k-points, spin-polarised): from 13 min (bands at 5 k-points) to 16 min (bands at 9 k-points) on 32 vCPUs (Intel Xeon), summing to 45 min.", "PBEsol+U single point, 2 runs (28 atoms, 9 k-points, spin-polarised): 38 to 39 s each on 4 vCPUs (Intel Xeon).", "PBEsol+U search for the lowest filling of the orbitals (28 atoms, 9 k-points, spin-polarised, light settings): 40 s on 4 vCPUs (Intel Xeon).", "Together these used 24 vCPU-hours."]}}